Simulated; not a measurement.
{"formula": "Ni2Ir", "space_group": "Cmcm", "property": "magnetic ordering temperature, exchange couplings and magnons", "method": {"name": "r²SCAN linear response, with a classical Monte Carlo", "program": "The DFT code and UppASD 6.0.2"}, "notes": ["The spins are turned slightly, with all the electrons free to relax, and the energy is mapped on E = −Σ J e·e over pairs of unit vectors, so a positive J favours parallel spins.", "The Curie–Weiss temperature is much rougher than an ordering temperature, and can have the wrong sign where couplings compete.", "A coupling's neighbours are the number of such pairs that an atom of its first site has, on average.", "An element's sites are numbered as they come in the structure.", "The values leave out spin–orbit coupling.", "The remaining notes are on the crystal's structure and ground state.", "r²SCAN can give a metal moments that are too large, or that the real one lacks, and can choose the wrong order."], "caution": "Some of these results are doubtful; see the notes after them.", "values": {"curie_temperature_K": 448, "mean_field_temperature_K": 603, "curie_weiss_temperature_K": 583, "model_keeps_the_order": true, "magnon_bandwidth_meV": 909, "mean_spins_with_what_they_induce_μB": {"Ni1": 0.65, "Ni2": 0.77, "Ir": 0.59}, "chief_couplings": [{"pair": "Ni2–Ir", "distance_Å": 2.53, "neighbours": 2, "J_meV": 26.2}, {"pair": "Ni2–Ir", "distance_Å": 2.56, "neighbours": 2, "J_meV": 16.0}, {"pair": "Ni1–Ni2", "distance_Å": 2.54, "neighbours": 2, "J_meV": 4.7}, {"pair": "Ni1–Ni2", "distance_Å": 2.56, "neighbours": 2, "J_meV": 4.9}, {"pair": "Ni1–Ir", "distance_Å": 2.56, "neighbours": 4, "J_meV": 12.5}, {"pair": "Ni1–Ir", "distance_Å": 2.6, "neighbours": 2, "J_meV": 10.6}, {"pair": "Ni2–Ni2", "distance_Å": 2.56, "neighbours": 4, "J_meV": 13.2}, {"pair": "Ir–Ir", "distance_Å": 2.61, "neighbours": 2, "J_meV": 15.6}, {"pair": "Ni1–Ni1", "distance_Å": 5.11, "neighbours": 4, "J_meV": -8.5}]}, "structure": {"cell": {"a": 3.611, "b": 10.932, "c": 3.621}, "sites": [["Ni", "4c", 0, 0.0852, 0.25], ["Ni", "4c", 0, 0.7518, 0.25], ["Ir", "4c", 0, 0.4137, 0.25]], "relaxed_in": "r²SCAN", "starting_structure": "a calculated one from the Alexandria database"}, "ground_state": {"method": "r²SCAN", "program": "dft", "energy_above_hull_meV_per_atom": 47, "magnetic_order": "ferromagnetic"}, "notes_on_the_results": {"notes": ["In this calculation it is a metal.", "All of one atom's couplings add up to: Ni1 +115, Ni2 +167, Ir +175 meV. The model fades them out between 12 and 24 Å, and each sum is of the faded ones, though the chief couplings are given whole.", "In the model this order is stable against every small turn, so no spiral, canting or other order lies lower.", "Moments this small change their size as they turn, which the model leaves out, so the temperatures may be wrong by a factor of two or more. Couplings that oppose this order cancel 39% of those that favour it. The Monte Carlo's figure is sensitive to errors in that share.", "The magnons are from linear spin-wave theory without anisotropy, and the stiffness D of ħω = Dq² is 436 meV Å², the geometric mean of three principal values that run from 300 to 660. That is an exchange stiffness A of 9.8 pJ/m. But the long waves depend too much on distant couplings for that to be given as a value. The higher magnons would be broadened by the electrons' spin flips. The model holds these small moments at a fixed size, so its magnons may be far off.", "The response is on a k-mesh of 1,500 points, with a smearing of 0.1 eV.", "A metal's distant couplings converge slowly. In our test on 142 metals of up to 16 atoms, by the force theorem, a k-mesh 1.5 times as fine, with the couplings faded out by 36 Å, changed the mean-field temperature by a median 1%. It changed those stiffnesses and magnon speeds that we would give as values by a median 3%, and one in ten by over 14%, and it reversed the order's stability against small turns in 9 of the metals."]}, "run_times": {"this_property": ["r²SCAN single point (6 atoms, 192 k-points, spin-polarised, light settings): 7 s on 4 vCPUs (AMD EPYC).", "r²SCAN single point with exchange couplings (6 atoms, 1,500 k-points, spin-polarised): 16 min on 8 vCPUs (Intel Xeon).", "UppASD, classical Heisenberg Monte Carlo temperature scan with the model's ground state and spin waves (6 spins and 14,660 couplings per cell, supercells of some thousands of spins): 22 min on 4 vCPUs (AMD EPYC).", "Together these used 3.6 vCPU-hours."]}}